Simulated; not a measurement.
{"formula": "MnSO4", "space_group": "Cmcm", "property": "relaxed structure and ground state", "method": {"name": "BEEF-vdW", "program": "VASP 6.6.1", "in_general": "The crystal is relaxed with density functional theory in VASP, a plane-wave PAW code, using BEEF-vdW, a nonlocal van der Waals functional that was trained on molecules, solids and surfaces, with spin. DFT starts from a learned potential's guess (PET-MAD or PET-OMat) where that lies near the starting structure, and from the starting structure too where the guess goes far. A few collinear magnetic orders are tried wherever a moment survives, and the relaxation keeps the starting symmetry unless such an order lowers it. All this is at 0 K, for perfectly ordered crystals, without zero-point energy, spin–orbit coupling or a Hubbard U. VASP gives the energies, forces and stresses, and our own optimiser moves the atoms and the cell, with the stress corrected for the finite cutoff."}, "structure": {"cell": {"a": 5.364, "b": 8.194, "c": 6.951}, "sites": [["Mn", "4a", 0, 0, 0], ["S", "4c", 0, 0.3502, 0.25], ["O", "8f", 0, 0.2513, 0.0731], ["O", "8g", 0.2286, 0.4579, 0.25]], "relaxed_in": "BEEF-vdW", "starting_structure": "a measured one from the Crystallography Open Database", "before_relaxation": {"space_group": "Cmcm", "cell": {"a": 5.267, "b": 8.046, "c": 6.848}, "sites": [["Mn", "4a", 0, 0, 0], ["S", "4c", 0, 0.35, 0.25], ["O", "8f", 0, 0.25, 0.058], ["O", "8g", 0.25, 0.469, 0.25]]}}, "values": {"volume_Å3_per_atom": 12.73, "density_g_per_cm3": 3.28, "formation_energy_eV_per_atom": -1.471, "band_gap_eV": 2.79, "least_direct_gap_eV": 2.84, "magnetic_order": "antiferromagnetic", "net_spin_moment_μB_per_formula_unit": 0.0, "largest_atomic_spin_moment_μB": 4.2}, "measured": ["Measured at an unlisted temperature: a = 5.267 Å, b = 8.046 Å and c = 6.848 Å (Neues Jahrbuch für Mineralogie. Monatshefte, page 210, 1958; COD 1538523). The relaxed volume is 5.3% larger. In the measured cell, the relaxed fractional coordinates put every atom within 0.15 Å of its measured place. One S atom's 4 nearest O in the measured crystal lie at a mean of 1.58 Å, and in the relaxed one the same atoms lie at a mean of 1.49 Å. One Mn atom's 6 nearest O in the measured crystal lie at a mean of 2.13 Å, and in the relaxed one the same atoms lie at a mean of 2.24 Å. Either the calculation or the measurement may be at fault, since published coordinates are often much less sure than the cell."], "notes_on_the_results": {"notes": ["Relaxed MnSO₄: space group Cmcm, 12 atoms in the primitive cell, 12.73 Å³ per atom, 3.28 g/cm³", "Neighbours: Mn has 6 O (2 at 2.12 and 4 at 2.29 Å) [MnO₆ octahedron, angles 79 to 101°]. S has 4 O (2 at 1.47 and 2 at 1.51 Å). O1 has 1 S at 1.47 Å and 1 Mn at 2.12 Å (S–O–Mn 137°). O2 has 1 S at 1.51 Å and 2 Mn at 2.29 Å. The shortest Mn–Mn distance is 3.48 Å.", "Formation energy: −1.471 eV per atom, from α-Mn (space group I-43m, taken as ferrimagnetic, unlike the real metal), orthorhombic S₈ (space group Fddd) and O₂ molecules.", "Magnetism: antiferromagnetic, with no net moment. Spins are opposed in all of the Mn–Mn pairs at 3.48 Å and in none at 4.90 Å. The spins form alternating (001) layers, 3.5 Å apart. The moments within atomic spheres, whose radii are about 0.4 of each atom's shortest bond and so grow with it, are Mn ±4.20 μB.", "This is the lowest state found from nine collinear starts. On the structure relaxed from parallel spins, rougher runs with fewer k-points give the states these energies in meV per Mn, by the share of Mn–Mn pairs that are opposed: this order (all at 3.48 Å and none at 4.89 Å), −12.8; all at 3.48 Å and half at 4.89 Å, −12.6; half at 3.48 Å and half at 4.89 Å, −10.2; none at 3.48 Å and all at 4.89 Å, −8.9; parallel, 0. With each relaxed and with the full k-points, this state lies 13.0 meV per Mn below parallel spins. In the rougher runs, another order has nearly this one's energy, and a gap in BEEF-vdW that is about 0.6 eV narrower. The list leaves out further states, from −8.5 up.", "Band gap (BEEF-vdW): 2.79 eV, indirect, from the zone-boundary point k = (0.5, 0.5, 0.5) to the zone-boundary point k = (0, 1, 0.5). The least direct gap is 2.84 eV, at the zone-boundary point k = (0, 1, 0.5). Here k is in the reciprocal axes of the conventional cell."]}, "run_times": {"this_calculation": ["VASP, BEEF-vdW single point, 5 runs (12 atoms, spin-polarised): from 51 s (45 k-points, light settings) to 3.1 min (144 k-points) on 16 vCPUs (AMD EPYC), summing to 8.4 min.", "VASP, BEEF-vdW single point, 7 runs (24 atoms, 16 k-points, spin-polarised, light settings): 82 s to 2.2 min each on 32 vCPUs (AMD EPYC), summing to 11 min.", "The learned potential PET-OMat, finite-difference Hessian to precondition DFT's relaxation, 2 runs (12 atoms): 10 to 12 s each on 4 vCPUs (AMD EPYC).", "VASP, BEEF-vdW relaxation, 2 runs (12 atoms, spin-polarised): 4.0 min (45 k-points, 4 steps) and 8.9 min (144 k-points, 3 steps) on 16 vCPUs (AMD EPYC).", "VASP, BEEF-vdW single point with band energies (12 atoms, 144 k-points, bands at 194 k-points, spin-polarised): 6.2 min on 16 vCPUs (AMD EPYC).", "Together these used 13 vCPU-hours."]}}